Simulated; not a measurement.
{"material": "GaN with Yb on 33.3% of the cation sites, stress-free", "wanted": "its permittivity, stiffness and piezoelectric constants", "series": ["GaN with 16 X on cation sites, in a cell of 48 formula units, stress-free: the element X changes", "GaN with n Yb on cation sites, in a cell of 48 formula units, stress-free: the number n changes"], "method": "Plane-wave PAW DFT in our DFT code, at 0 K, in a neutral periodic cell of 48 formula units, Ga32Yb16N48, with a smooth cutoff centred at 570 eV (510 in HSE06). Structures were searched with the learned potential PET-MAD, and relaxed on the forces of r²SCAN+rVV10. The cations are in one fixed quasi-random arrangement. The cell's a and c are relaxed, and it keeps its hexagonal shape. The 4f shell of Yb is held in the core. Values in r²SCAN, PBEsol, LDA and HSE06 are each relaxed again in that functional, on its own lattice. Gaps are between the last filled and the first empty level on four k-points that include Γ, after a search for lower electronic states. Optical permittivities and Born charges are by perturbation theory, on k-points that our DFT code refines. The ions' harmonic response, the stiffness and the Berry phases are by finite differences on a shifted 2×2×2 k-mesh, and in HSE06 on those four points.", "definitions": "Permittivities are relative and at fixed strain, stiffnesses are at fixed field, and piezoelectric constants are the proper ones. All are those of one domain, with no part from moving walls, hopping defects or a change of phase. Axis 3 is c, from a cation to the anion that it bonds along c, and the tensors are averaged about it. d33f = e33/C33 and e31f = e31 − e33·C13/C33 are a clamped film's, kt² = e33²/(e33² + ε₀·ε33·C33), and the sound speed is the longitudinal one at open circuit. The effective polar frequency is that at which one vibration with all the Born charges' strength would give the ions' part of the permittivity. The shifts are means along axis 3, for a field or a strain along it, and linearity is tested only there. Coordinations are Hoppe's effective ones.", "known_errors": ["Mean errors of r²SCAN+rVV10 against measurements at room temperature, with marks that were set beforehand: undoped wurtzites' stiffness, 5% on 15 values (mark 10%); undoped wurtzites' piezoelectric constants, 17% on 6 values (mark 20%); undoped wurtzites' static permittivity, 8% on 5 values (mark 15%); d33 in wurtzite alloys other than AlScN, 57% on 4 values (mark 30%), which misses; their gain in d33, 37% on 6 changes with doping (mark 50%); wurtzites' optical permittivity, 12% on 11 values (mark 10%) and 37% on 5 changes with doping (mark 50%), which misses.", "For GaN alone, the sizes were off by these amounts: static permittivity +0 to +1% (2 values); stiffness −2 to +5% (5 values); optical permittivity +1% (1 value).", "Most alloys' measured values are films' or resonators', and laboratories differ by up to about half, so that error may not all be the method's. Strained films, GaN's piezoelectric constants and hosts other than AlN, GaN and ZnO weren't checked against measurements.", "Against denser k-meshes, in three alloys, the semilocal permittivities, stiffnesses and e33 moved by 0.2% at most, and the shears' e by under 2%.", "In 8 polar cells VASP, along our DFT code's patterns of shifts, differed on average by 12.6% in the ions' part of ε33, 1.2% in e33 and 0.3% in C33.", "In 12 nitride alloys, the standard deviation between two or three quasi-random arrangements was 0 to 8% in e33, 1 to 12% in d33f and 0 to 5% in ε33."], "phases": {"wurtzite": {"static_permittivity_33": {"r²SCAN+rVV10": 13.42, "r²SCAN": 13.46, "PBEsol": 14.08, "LDA": 13.67, "HSE06": 13.11}, "static_permittivity_11": {"r²SCAN+rVV10": 10.62, "r²SCAN": 10.69, "PBEsol": 11.19, "LDA": 10.87, "HSE06": 10.3}, "optical_permittivity_33": {"r²SCAN+rVV10": 5.93, "r²SCAN": 5.91, "PBEsol": 6.51, "LDA": 6.38, "HSE06": 5.55}, "optical_permittivity_11": {"r²SCAN+rVV10": 5.82, "r²SCAN": 5.79, "PBEsol": 6.34, "LDA": 6.24, "HSE06": 5.44}, "e33_C_per_m2": {"r²SCAN+rVV10": 1.86, "r²SCAN": 1.76, "PBEsol": 1.82, "LDA": 1.91, "HSE06": 1.79}, "e31_C_per_m2": {"r²SCAN+rVV10": -0.62, "r²SCAN": -0.58, "PBEsol": -0.59, "LDA": -0.62, "HSE06": -0.59}, "e15_C_per_m2": {"r²SCAN+rVV10": -0.31, "r²SCAN": -0.29, "PBEsol": -0.3, "LDA": -0.32, "HSE06": -0.29}, "d33_pm_per_V": {"r²SCAN+rVV10": 15.6, "r²SCAN": 14.5, "PBEsol": 16.3, "LDA": 16.5, "HSE06": 14.5}, "d31_pm_per_V": {"r²SCAN+rVV10": -6.5, "r²SCAN": -6.0, "PBEsol": -6.7, "LDA": -6.8, "HSE06": -5.9}, "d15_pm_per_V": {"r²SCAN+rVV10": -4.6, "r²SCAN": -4.1, "PBEsol": -4.6, "LDA": -4.7, "HSE06": -4.0}, "d33f_pm_per_V": {"r²SCAN+rVV10": 8.44, "r²SCAN": 8.05, "PBEsol": 8.77, "LDA": 8.67, "HSE06": 8.14}, "e31f_C_per_m2": {"r²SCAN+rVV10": -1.65, "r²SCAN": -1.53, "PBEsol": -1.61, "LDA": -1.71, "HSE06": -1.54}, "thickness_coupling_kt2_percent": {"r²SCAN+rVV10": 11.6, "r²SCAN": 10.6, "PBEsol": 11.4, "LDA": 12.0, "HSE06": 11.1}, "C33_GPa": {"r²SCAN+rVV10": 220, "r²SCAN": 219, "PBEsol": 208, "LDA": 220, "HSE06": 220}, "C11_GPa": {"r²SCAN+rVV10": 254, "r²SCAN": 252, "PBEsol": 242, "LDA": 257, "HSE06": 256}, "C12_GPa": {"r²SCAN+rVV10": 134, "r²SCAN": 129, "PBEsol": 128, "LDA": 138, "HSE06": 129}, "C13_GPa": {"r²SCAN+rVV10": 122, "r²SCAN": 118, "PBEsol": 116, "LDA": 126, "HSE06": 117}, "C44_GPa": {"r²SCAN+rVV10": 69, "r²SCAN": 69, "PBEsol": 65, "LDA": 67, "HSE06": 72}, "sound_speed_along_c_km_per_s": {"r²SCAN+rVV10": 5.73, "r²SCAN": 5.71, "PBEsol": 5.57, "LDA": 5.66, "HSE06": 5.74}, "gap_eV": {"r²SCAN+rVV10": 2.37, "r²SCAN": 2.37, "PBEsol": 1.94, "LDA": 2.13, "HSE06": 3.09}, "lattice_constants_A": {"r²SCAN+rVV10": [3.37, 5.265], "r²SCAN": [3.377, 5.284], "PBEsol": [3.372, 5.27], "LDA": [3.34, 5.219], "HSE06": [3.382, 5.283]}, "what_explains_them_in_r²SCAN+rVV10": {"c_over_a": 1.562, "mean_u": 0.3887, "least_and_most_buckling_of_a_column_A": [0.37, 0.71], "volume_per_cation_site_A3": 25.9, "density_g_per_cm3": 7.577, "by_element": {"Ga": {"coordination": 4.0, "bond_A": 1.969, "bader_charge_e": 1.63, "born_charge_11_33_e": [2.71, 2.79], "shift_against_N_pm_per_MV_per_cm": 0.29, "shift_against_N_pm_per_percent_of_strain": 0.82}, "Yb": {"coordination": 4.0, "bond_A": 2.187, "bader_charge_e": 1.92, "born_charge_11_33_e": [2.92, 3.26], "shift_against_N_pm_per_MV_per_cm": 0.48, "shift_against_N_pm_per_percent_of_strain": 2.53}, "N": {"coordination": 3.7, "bond_A": 2.014, "bader_charge_e": -1.73, "born_charge_11_33_e": [-2.78, -2.94]}}, "largest_shear_stress_that_the_held_shape_leaves_GPa": 0.7, "effective_polar_frequency_11_33_per_cm": [503, 426], "ions'_part_of_the_permittivity_33": {"linear": 7.49, "between fields of ±1 MV/cm": 7.49}, "with_the_ions_clamped": {"e33_C_per_m2": -0.78, "C33_GPa": 350}, "ions'_part_of_e33_C_per_m2": {"linear": 2.64, "between strains of ±0.5%": 2.64}}}}, "changes": {"from": "GaN, stress-free", "the wurtzite phase's static permittivity along c": {"r²SCAN+rVV10": 2.88, "r²SCAN": 2.83, "PBEsol": 2.89, "LDA": 2.97, "HSE06": 2.83, "methods_agree_on_the_sign": "yes"}, "the wurtzite phase's e33, in C/m²": {"r²SCAN+rVV10": 1.07, "r²SCAN": 1.03, "PBEsol": 1.07, "LDA": 1.1, "HSE06": 1.02, "methods_agree_on_the_sign": "yes"}, "the wurtzite phase's d33 with its plane clamped, in pm/V": {"r²SCAN+rVV10": 6.48, "r²SCAN": 6.23, "PBEsol": 6.81, "LDA": 6.69, "HSE06": 6.22, "methods_agree_on_the_sign": "yes"}, "the wurtzite phase's thickness coupling kt², in %": {"r²SCAN+rVV10": 10.0, "r²SCAN": 9.2, "PBEsol": 9.9, "LDA": 10.3, "HSE06": 9.5, "methods_agree_on_the_sign": "yes"}, "the wurtzite phase's C33, in GPa": {"r²SCAN+rVV10": -184, "r²SCAN": -180, "PBEsol": -174, "LDA": -189, "HSE06": -181, "methods_agree_on_the_sign": "yes"}}, "r²SCAN+rVV10_structure_of_the_wurtzite_phase": {"cell_A": [[10.111, 0.0, 0.0], [0.0, 11.676, 0.0], [0.0, 0.0, 10.53]], "fractional_positions": {"Ga": "0.9988 0.0133 0.9976; 0.1679 0.2418 0.9993; 0.9975 0.1584 0.2500; 0.9921 0.0093 0.5037; 0.1490 0.2559 0.5022; 0.9933 0.1712 0.7513; 0.1635 0.4130 0.7530; 0.9906 0.6708 0.2604; 0.1535 0.9259 0.2593; 0.9889 0.4945 0.5123; 0.9940 0.6703 0.7441; 0.1586 0.9212 0.7499; 0.3331 0.1694 0.2646; 0.5091 0.4059 0.2611; 0.5143 0.2479 0.4998; 0.3391 0.4949 0.0103; 0.5022 0.7467 0.9969; 0.5159 0.9200 0.2597; 0.5151 0.7496 0.5066; 0.5056 0.9107 0.7445; 0.8318 0.2458 0.9968; 0.6727 0.1592 0.2606; 0.6770 0.9963 0.5046; 0.8325 0.2483 0.5055; 0.6758 0.1630 0.7454; 0.8304 0.4127 0.7500; 0.6564 0.4982 0.9977; 0.8396 0.9208 0.2591; 0.6802 0.5019 0.5072; 0.8293 0.7509 0.5081; 0.6742 0.6690 0.7489; 0.8411 0.9236 0.7453", "Yb": "0.1577 0.4075 0.2360; 0.9943 0.4945 0.9765; 0.1515 0.7587 0.0081; 0.1555 0.7543 0.4902; 0.3330 0.9975 0.0126; 0.5030 0.2559 0.0071; 0.3399 0.9999 0.4782; 0.3273 0.1622 0.7338; 0.5084 0.4172 0.7386; 0.3415 0.6726 0.2373; 0.3319 0.4928 0.4849; 0.3332 0.6697 0.7558; 0.6700 0.0004 0.9954; 0.8301 0.4104 0.2494; 0.8275 0.7570 0.9894; 0.6720 0.6688 0.2507", "N": "0.9970 0.0017 0.1878; 0.1660 0.2241 0.1867; 0.9922 0.1687 0.4386; 0.1388 0.4128 0.4417; 0.9997 0.0097 0.6891; 0.1431 0.2579 0.6874; 0.9993 0.1751 0.9389; 0.1843 0.4051 0.9493; 0.9922 0.5196 0.1821; 0.1516 0.7611 0.2218; 0.9759 0.6534 0.4473; 0.1442 0.9337 0.4399; 0.9975 0.4992 0.7060; 0.1510 0.7588 0.7016; 0.9942 0.6683 0.9248; 0.1521 0.9329 0.9356; 0.3386 0.0004 0.2308; 0.5044 0.2410 0.2166; 0.3298 0.1911 0.4541; 0.5264 0.4100 0.4502; 0.3336 0.9782 0.6900; 0.5181 0.2374 0.6846; 0.3279 0.1689 0.9406; 0.4950 0.4296 0.9424; 0.3488 0.4843 0.2060; 0.5113 0.7726 0.1793; 0.3508 0.6775 0.4486; 0.5288 0.9065 0.4427; 0.3169 0.4930 0.6906; 0.5193 0.7512 0.6900; 0.3341 0.6606 0.9740; 0.4990 0.9002 0.9283; 0.6743 0.0011 0.2053; 0.8342 0.2309 0.1844; 0.6739 0.1606 0.4466; 0.8325 0.4110 0.4578; 0.6721 0.9985 0.6931; 0.8332 0.2497 0.6911; 0.6765 0.1728 0.9290; 0.8082 0.4053 0.9382; 0.6517 0.4912 0.1835; 0.8472 0.7646 0.1964; 0.6727 0.6641 0.4562; 0.8383 0.9163 0.4477; 0.6888 0.5114 0.6902; 0.8342 0.7572 0.6965; 0.6524 0.6567 0.9369; 0.8512 0.9319 0.9278"}}, "run_times": ["one phase's search with PET-MAD, and its r²SCAN+rVV10 relaxations in our DFT code, 2 runs (96 atoms): 156 to 219 s each on 8 vCPUs (AMD EPYC).", "r²SCAN+rVV10 relaxations and responses to fields and strains, for 1 phase, in our DFT code (96 atoms): 118 s on one H200.", "the phases relaxed again in r²SCAN, in our DFT code, with steps from PET-MAD (96 atoms): 97 s on 8 vCPUs (AMD EPYC).", "r²SCAN relaxations and responses to fields and strains, for 1 phase, in our DFT code (96 atoms): 93 s on one H200.", "the phases relaxed again in PBEsol, in our DFT code, with steps from PET-MAD (96 atoms): 59 s on 8 vCPUs (AMD EPYC).", "PBEsol relaxations and responses to fields and strains, for 1 phase, in our DFT code (96 atoms): 66 s on one H200.", "the phases relaxed again in LDA, in our DFT code, with steps from PET-MAD (96 atoms): 51 s on 8 vCPUs (AMD EPYC).", "LDA relaxations and responses to fields and strains, for 1 phase, in our DFT code (96 atoms): 60 s on one H200.", "HSE06 relaxations and responses to fields and strains, for 1 phase, in our DFT code (96 atoms): 259 s on one H200."]}